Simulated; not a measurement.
{"formula": "RbV3O8", "space_group": "P2_1/m", "property": "Seebeck coefficient against doping and temperature", "of": {"carriers": "electrons"}, "method": {"name": "Boltzmann equation at a constant relaxation time, on HSE06's bands with spin–orbit coupling, as our own script fitted them to its levels and r²SCAN's", "program": "The DFT code and BoltzTraP2 26.3.1", "known_error": "In our only tests with gaps over 1 eV in r²SCAN, on three oxides and TiCoSb, whose gaps reach 2.2 eV, it fell short of all 14 measured coefficients, typically by a third."}, "notes": ["BoltzTraP2 interpolated the bands from 137 k-points that symmetry leaves distinct, and misses further points near the edges by about 2 meV.", "Each mass is that of one parabolic band with as many electrons and the same conductivity or Seebeck coefficient.", "While one sign of carrier conducts, the coefficient depends on how the relaxation time changes with energy, and not on its length. The second set of values has scattering in proportion to the density of states, which in doped crystals missed measurements by more, nearly always falling short, and sometimes had the wrong sign.", "The highest power factor is sought among the dopings of 10¹⁷ to 10²¹ per cm³ that give the coefficient the carriers' own sign, and leave the Fermi level within 0.5 eV of the gap.", "Doping only moves the Fermi level in the static crystal's bands, which is crude at 10²¹ per cm³. Phonon drag and polarons are left out, and whether the crystal can be so doped or so heated isn't calculated.", "The remaining notes are on the crystal's structure and ground state.", "In our tests on thirteen oxides of pentavalent V, the gap in r²SCAN was from 13% narrower than the measured one to 30% wider, and more often wider."], "caution": "Some of these results are doubtful; see the notes after them.", "structure": {"cell": {"a": 5.01, "b": 8.426, "c": 7.934, "beta": 97.01}, "sites": [["Rb", "2e", 0.0571, 0.25, 0.4391], ["V", "2e", 0.0768, 0.25, 0.9296], ["V", "4f", 0.4386, 0.5548, 0.1814], ["O", "2e", 0.4189, 0.25, 0.749], ["O", "2e", 0.8871, 0.25, 0.0759], ["O", "4f", 0.1138, 0.6006, 0.2237], ["O", "4f", 0.3186, 0.088, 0.9949], ["O", "4f", 0.435, 0.5627, 0.6729]], "relaxed_in": "r²SCAN", "starting_structure": "a calculated one from the Materials Project"}, "values": {"net_doping_per_cm3": [1e+18, 1e+19, 1e+20, 1e+21], "seebeck_coefficient_microvolt_per_K": {"300 K": [-644, -446, -248, -68], "600 K": [-702, -504, -305, -110], "900 K": [-734, -535, -337, -139]}, "seebeck_coefficient_with_scattering_by_density_of_states_microvolt_per_K": {"300 K": [-631, -433, -235, -53], "600 K": [-683, -485, -286, -86], "900 K": [-711, -513, -314, -113]}, "seebeck_coefficient_by_axis_microvolt_per_K": {"best conducting": {"300 K": [-645, -446, -248, -71], "600 K": [-704, -505, -307, -112], "900 K": [-738, -539, -341, -145]}, "second": {"300 K": [-644, -446, -248, -64], "600 K": [-700, -501, -302, -106], "900 K": [-728, -529, -330, -130]}, "third": {"300 K": [-638, -441, -250, -137], "600 K": [-796, -598, -403, -223], "900 K": [-821, -623, -424, -216]}}, "conductivity_over_relaxation_time_1e18_per_ohm_m_s": {"300 K": [0.0096, 0.096, 0.95, 8.2], "600 K": [0.0083, 0.083, 0.82, 7.1], "900 K": [0.0069, 0.069, 0.68, 5.8]}, "conductivity_over_relaxation_time_by_axis_1e18_per_ohm_m_s": {"best conducting": {"300 K": [0.016, 0.16, 1.6, 14], "600 K": [0.014, 0.14, 1.4, 12], "900 K": [0.012, 0.12, 1.1, 10]}, "second": {"300 K": [0.013, 0.13, 1.3, 11], "600 K": [0.011, 0.11, 1.1, 9.2], "900 K": [0.0089, 0.089, 0.87, 7.4]}, "third": {"300 K": [6.3e-05, 0.00062, 0.0059, 0.06], "600 K": [7.7e-05, 0.00077, 0.0079, 0.1], "900 K": [0.0001, 0.001, 0.01, 0.12]}}, "fermi_level_above_the_conduction_band_bottom_eV": {"300 K": [-0.14, -0.08, -0.02, 0.09], "600 K": [-0.33, -0.21, -0.08, 0.08], "900 K": [-0.53, -0.35, -0.17, 0.04]}, "conductivity_mass_in_electron_masses": {"300 K": [2.9, 2.9, 3.0, 3.4], "600 K": [3.4, 3.4, 3.4, 4.0], "900 K": [4.1, 4.1, 4.2, 4.8]}, "seebeck_mass_in_electron_masses": {"300 K": [3.2, 3.2, 3.1, 2.3], "600 K": [2.5, 2.5, 2.5, 2.0], "900 K": [2.1, 2.1, 2.1, 1.8]}, "highest_power_factor_over_relaxation_time_1e10_W_per_m_K2_s": {"300 K": 6.8, "600 K": 11, "900 K": 13}, "doping_at_that_power_factor_per_cm3": {"300 K": 2e+20, "600 K": 4e+20, "900 K": 6e+20}, "seebeck_coefficient_at_that_power_factor_microvolt_per_K": {"300 K": -173, "600 K": -180, "900 K": -188}, "gap_of_these_bands_eV": 3.46}, "ground_state": {"method": "r²SCAN", "program": "dft", "energy_above_hull_meV_per_atom": 0, "magnetic_order": "none"}, "notes_on_the_results": {"notes": ["The bands are r²SCAN's, corrected by a fit to HSE06's own levels at 37 k-points. Near the edges the fit misses a point that is left out of it by about 8 meV, on average.", "The bands have a gap of 3.46 eV, against a gap of 2.31 eV in r²SCAN with spin–orbit coupling.", "Within 0.3 eV of their bottom, the conduction bands have minima at the zone-boundary point k = (0.5, 0, −0.5) (one valley). Here k is in the reciprocal axes of the conventional cell. Near the valence band's top the fit misses one of HSE06's own levels by 26 meV. Valleys with a barrier of under 15 meV between them count as one.", "The values without an axis are for grains of all orientations side by side. In so low a symmetry the axes are the conductivity's principal ones, which are found anew at each doping and temperature. It can conduct under 5% as well along the third as it does at best, so the coefficient there is of little use.", "The remaining notes are on the crystal's structure and ground state.", "Learned potentials relaxed some other structures of this formula and put them higher, and DFT didn't calculate them, so one may still be lower."]}, "run_times": {"this_property": ["r²SCAN+SOC single point with band energies, 5 runs (24 atoms, 36 k-points): from 18 s (bands at 7 k-points) to 82 s (bands at 56 k-points) on 16 vCPUs (Intel Xeon), summing to 3.7 min.", "Gaussian-process model of a hybrid's correction to the bands, 3 runs: 2 s each on 4 vCPUs (Intel Xeon), summing to 6 s.", "HSE06+SOC single point with band energies, 3 runs (24 atoms, 12 k-points, light settings): from 2.0 min (bands at 12 k-points) to 2.3 min (bands at 9 k-points) on 32 vCPUs (Intel Xeon), summing to 6.4 min.", "BoltzTraP2, band interpolation and Boltzmann transport (24 atoms, 18 bands, 137 irreducible k-points): 5 s on 4 vCPUs (Intel Xeon).", "BoltzTraP2, band interpolation and search for valleys (24 atoms, 18 bands, 137 irreducible k-points): 2 s on 4 vCPUs (Intel Xeon).", "Together these used 4.4 vCPU-hours."]}}